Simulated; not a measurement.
{"formula": "NaIn(TeO3)2", "space_group": "Pbca", "property": "spin–orbit splittings at the band edges", "method": {"name": "r²SCAN with spin–orbit coupling", "program": "dft", "known_error": "In our tests on 11 semiconductors with no atom heavier than tellurium, r²SCAN's split-off energies were typically 5% under the measured ones (in Carrier and Wei, arXiv:cond-mat/0403409), while its gaps are usually too narrow, and its spin splittings have had only one test against measurement (Sakano et al., arXiv:1205.3005)."}, "notes": ["The bands, and so the gap, were made self-consistent with spin–orbit coupling, with no atom moved.", "The crystal has an inversion, which with time reversal keeps every level twofold, so no band's spins are split.", "The remaining notes are on the crystal's structure and ground state.", "The gap in r²SCAN is typically 20 to 30% too narrow, by our tests."], "values": {"r²SCAN_gap_without_the_coupling_eV": 3.55, "r²SCAN_gap_with_the_coupling_eV": 3.51, "valence_top_at": "Γ", "conduction_bottom_at": "Γ", "valence_spin_splitting_meV": 0, "valence_spin_splitting_coefficient_α_eV_Å": 0, "conduction_spin_splitting_meV": 0, "conduction_spin_splitting_coefficient_α_eV_Å": 0}, "structure": {"cell": {"a": 8.314, "b": 13.644, "c": 10.667}, "sites": [["Na", "8c", 0.1072, 0.1423, 0.2675], ["In", "8c", 0.2055, 0.0136, 0.0031], ["Te", "8c", 0.0305, 0.0813, 0.7183], ["Te", "8c", 0.1529, 0.745, 0.0176], ["O", "8c", 0.001, 0.5134, 0.6269], ["O", "8c", 0.0989, 0.7329, 0.6837], ["O", "8c", 0.1047, 0.5325, 0.1338], ["O", "8c", 0.1594, 0.1683, 0.0463], ["O", "8c", 0.1839, 0.5555, 0.8304], ["O", "8c", 0.236, 0.1385, 0.4757]], "relaxed_in": "r²SCAN", "starting_structure": "a measured one from the Crystallography Open Database"}, "ground_state": {"method": "r²SCAN", "program": "dft", "energy_above_hull_meV_per_atom": 0, "magnetic_order": "none"}, "notes_on_the_results": {"notes": ["Without the coupling, neither edge is a threefold level that lies clear of the other bands, so no split-off energy is given."]}, "run_times": {"this_property": ["r²SCAN+SOC single point with band energies (80 atoms, 12 k-points, with a search for the band edges over many further k-points): 2.9 min on 16 vCPUs (AMD EPYC)."]}}